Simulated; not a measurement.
{"formula": "BaGaSiH", "space_group": "P3m1", "property": "effective masses", "method": {"name": "r²SCAN without spin–orbit coupling or phonons, as the bare bands' conductivity masses, averaged over each edge's carriers at 300 K", "program": "The DFT code and BoltzTraP2 26.3.1", "known_error": "In our tests against HSE06 with spin–orbit coupling, r²SCAN's mean masses were 8% off for the electrons of 12 semiconductors and 13% off for the holes of nine, which were mostly too light."}, "notes": ["A carrier's mass is the harmonic mean over directions.", "The distance to the next band is the least at one k-point, among the states within 0.1 eV of the edge.", "Coordinates of k are in the reciprocal axes of the conventional cell."], "caution": "Some of these results are doubtful; see the notes after them.", "structure": {"cell": {"a": 4.272, "c": 5.256}, "sites": [["Ba", "1a", 0, 0, 0], ["Ga", "1b", "1/3", "2/3", 0.4581], ["Si", "1c", "2/3", "1/3", 0.5433], ["H", "1b", "1/3", "2/3", 0.1291]], "relaxed_in": "r²SCAN", "starting_structure": "a calculated one from the Materials Project"}, "values": {"electron_mass_mₑ": 0.36, "electron_masses_by_direction_mₑ": {"in the ab plane": 0.28, "along c": 0.97}, "electron_density_of_states_mass_mₑ": 1.4, "effective_density_of_conduction_states_at_300_K_per_cm3": 4e+19, "conduction_bottom_at": "M", "distance_to_the_next_conduction_band_eV": 1.41, "hole_mass_mₑ": 0.59, "hole_masses_by_direction_mₑ": {"in the ab plane": 0.49, "along c": 1.0}, "hole_density_of_states_mass_mₑ": 1.1, "effective_density_of_valence_states_at_300_K_per_cm3": 2.8e+19, "valence_top_at": "near k = (0.02, 0.01, 0.5)", "distance_to_the_next_valence_band_eV": 0.02}, "ground_state": {"method": "r²SCAN", "program": "dft", "energy_above_hull_meV_per_atom": 0, "magnetic_order": "none"}, "notes_on_the_results": {"notes": ["A check of the slopes at some points suggests that the interpolation makes the holes about 9% too light.", "The remaining notes are on the crystal's structure and ground state.", "At its size, the gap in r²SCAN is typically 20 to 40% too narrow, by our tests, and can be under half the real one."]}, "run_times": {"this_property": ["r²SCAN single point with band energies, 6 runs (4 atoms, 288 k-points): from 5 s (bands at 1 k-point) to 8 s (bands at 320 k-points) on 4 vCPUs (AMD EPYC), summing to 42 s.", "BoltzTraP2, band interpolation and Boltzmann transport (4 atoms, 4 bands, 579 irreducible k-points): 10 s on 4 vCPUs (Intel Xeon).", "Together these used 3.5 vCPU-minutes."]}}